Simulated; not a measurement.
{"formula": "Na3Nd2YTe6", "space_group": "C2/m", "property": "orbital make-up of the electronic states", "method": {"name": "r²SCAN+rVV10, with Löwdin's projections of the states", "program": "our DFT code", "known_error": "In our tests on 61 crystals, our DFT code and VASP agreed within 0.05 eV on a centre and 1 point on a share nine times in ten, but another choice of orbitals often changes a share by 10 to 60% of itself, and typically moves a centre by 0.1 eV, or by 0.3 for an early metal's d and 0.7 for a metal's p."}, "notes": ["Our DFT code projects the states on free atoms' orbitals, made orthogonal by Löwdin's method, and our own script averages over energy, so counts and shares are approximate.", "A shell's centre is the mean energy of the middle 80% of its filled states, over all its element's atoms, and its marks are the means around their 10% and 90% points. Its count includes its share of the bonds, so a formally empty shell has one too.", "Energies are from the valence-band top, and states are counted down to −17 eV. A shell may have gaps between its marks, so its centre is a mean and needn't be a level. Weight in a distant band can pull a mark far out, and the centre too.", "The shares of the highest filled and the lowest empty state are means over any states that are degenerate with them. Those within 0.3 eV can differ, since a flatter band nearby can outweigh that state.", "The rest of the states lies in shells that aren't named, such as most elements' outer s, or in no orbital, as between the atoms. Most metals' empty p shells aren't projected on, so their neighbours' counts and shares take in part of that weight.", "The d shells of Nd and Y are wide enough to take in part of the neighbours' states, so their weight in the filled states can be too high.", "These states are calculated without spin–orbit coupling, which would split Te 5p.", "The remaining notes are on the crystal's structure and ground state.", "Nd is calculated as trivalent, with its 4f electrons held in the core, so their moment and levels are left out. Its PAW file is pslibrary's, regenerated with an added f projector that was set by agreement with VASP.", "The gap in r²SCAN+rVV10 is typically 20 to 30% too narrow, by our tests.", "With spin–orbit coupling a gap in r²SCAN+rVV10 is usually too narrow, so it needn't be nearer the real one than the gap without.", "The ground state's values with spin–orbit coupling are our DFT code's without it, plus the changes that VASP finds in r²SCAN, since our DFT code can't add it with our PAW files that hold 4f electrons in the core."], "caution": "The crystal's structure or ground state is in some doubt; see the notes after the results.", "values": {"filled_shells": {"Nd 5d": {"electrons_per_atom": 1.9, "centre_eV": null, "lower_mark_eV": null, "upper_mark_eV": -1.1}, "Y 4d": {"electrons_per_atom": 1.8, "centre_eV": null, "lower_mark_eV": null, "upper_mark_eV": -1.1}, "Te 5s": {"electrons_per_atom": 1.7, "centre_eV": -10.14, "lower_mark_eV": -10.4, "upper_mark_eV": -9.6}, "Te 5p": {"electrons_per_atom": 4.8, "centre_eV": -1.71, "lower_mark_eV": -2.9, "upper_mark_eV": -0.7}}, "shares_within_0.3_eV_of_the_valence_band_top_percent": {"Te 5p": 95, "Nd 5d": 2, "Y 4d": 1, "the rest": 1}, "shares_within_0.3_eV_of_the_conduction_band_bottom_percent": {"Nd 5d": 59, "Y 4d": 23, "Te 5p": 9, "the rest": 9}, "shares_of_the_highest_filled_state_percent": {"Te 5p": 99, "the rest": 1}, "shares_of_the_lowest_empty_state_percent": {"Nd 5d": 60, "Y 4d": 24, "Te 5p": 7, "the rest": 9}}, "structure": {"cell": {"a": 7.755, "b": 13.431, "c": 7.872, "beta": 109.19}, "sites": [["Na", "2a", 0, 0, 0], ["Na", "4g", 0, 0.3311, 0], ["Nd", "4h", 0, 0.1664, 0.5], ["Y", "2d", 0, 0.5, 0.5], ["Te", "4i", 0.2543, 0, 0.7406], ["Te", "8j", 0.2433, 0.3369, 0.7407]], "relaxed_in": "r²SCAN+rVV10", "starting_structure": "a calculated one from the Alexandria database"}, "ground_state": {"method": "r²SCAN+rVV10", "program": "our DFT code", "energy_above_hull_meV_per_atom": 2, "magnetic_order_without_4f_moments": "none"}, "notes_on_the_results": {"notes": ["Part of Nd 5d lies far down, among the s bands, which pull its lower mark down to −8.1 eV, and can pull its centre too, which comes out at −2.35 eV, so neither is given as a value.", "Part of Y 4d lies far down, among the s bands, which pull its lower mark down to −8.4 eV, and can pull its centre too, which comes out at −2.36 eV, so neither is given as a value.", "The remaining notes are on the crystal's structure and ground state.", "The ground state's band edges weren't searched for again with spin–orbit coupling, so its gap with that may be too wide."]}, "run_times": {"this_property": ["Our DFT code, r²SCAN+rVV10 single point with density of states (12 atoms, 4×4×4 k-mesh, 648-point k-mesh for the density of states): 3.0 min on 16 vCPUs (Intel Xeon)."]}}